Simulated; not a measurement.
{"formula": "Pd7Pt3", "space_group": "C2/m", "property": "orbital make-up of the electronic states", "method": {"name": "r²SCAN, with Löwdin's projections of the states", "program": "our DFT code", "known_error": "In our tests on 61 crystals, our DFT code and VASP agreed within 0.05 eV on a centre and 1 point on a share nine times in ten, but another choice of orbitals often changes a share by 10 to 60% of itself, and typically moves a centre by 0.1 eV, or by 0.3 for an early metal's d and 0.7 for a metal's p."}, "notes": ["Our DFT code projects the states on free atoms' orbitals, made orthogonal by Löwdin's method, and our own script averages over energy, so counts and shares are approximate.", "A shell's centre is the mean energy of the middle 80% of its filled states, over all its element's atoms, and its marks are the means around their 10% and 90% points. Its count includes its share of the bonds, so a formally empty shell has one too.", "Energies are from the Fermi level, and states are counted down to −12 eV. A shell may have gaps between its marks, so its centre is a mean and needn't be a level. Weight in a distant band can pull a mark far out, and the centre too.", "Densities of states are of both spins, and are converged to about 5%, except beside narrow peaks and in dips. Those at the Fermi level are averaged over about 0.1 eV, so beside a steep edge they take in its tail.", "The rest of the states lies in shells that aren't named, such as most elements' outer s, or in no orbital, as between the atoms. Most metals' empty p shells aren't projected on, so their neighbours' counts and shares take in part of that weight.", "These states are calculated without spin–orbit coupling, which would split Pt 5d.", "The remaining notes are on the crystal's structure and ground state.", "The magnetic orders were compared without spin–orbit coupling, which is strong on Pt, and can change which is lowest."], "caution": "The crystal's structure or ground state is in some doubt; see the notes after the results.", "structure": {"cell": {"a": 14.141, "b": 3.906, "c": 5.552, "beta": 101.36}, "sites": [["Pd", "2a", 0, 0, 0], ["Pd", "4i", 0.1997, 0, 0.5994], ["Pd", "4i", 0.3995, 0, 0.7009], ["Pd", "4i", 0.4004, 0, 0.2014], ["Pt", "2c", 0, 0, 0.5], ["Pt", "4i", 0.1999, 0, 0.0982]], "relaxed_in": "r²SCAN", "starting_structure": "a calculated one from the Alexandria database"}, "values": {"filled_shells": {"Pd 4d": {"electrons_per_atom": 9.2, "centre_eV": -2.72, "lower_mark_eV": -5.0, "upper_mark_eV": -0.6}, "Pt 5d": {"electrons_per_atom": 8.9, "centre_eV": -3.04, "lower_mark_eV": -5.3, "upper_mark_eV": -0.5}}, "states_at_the_fermi_level_per_eV_per_atom": 1.47, "mean_states_per_eV_per_atom_in_ranges_from_the_fermi_level": {"−1.5 to 0 eV": 1.62, "−0.3 to 0 eV": 1.69, "0 to 0.3 eV": 1.21, "0 to 1.5 eV": 0.51}, "shares_at_the_fermi_level_percent": {"Pd 4d": 64, "Pt 5d": 31, "the rest": 5}, "states_at_the_fermi_level_per_eV_per_atom_of_its_element": {"Pd 4d": 1.34, "Pt 5d": 1.51}}, "ground_state": {"method": "r²SCAN", "program": "our DFT code", "energy_above_hull_meV_per_atom": 7, "magnetic_order": "ferromagnetic"}, "notes_on_the_results": {"notes": ["Within 1.5 eV of the Fermi level the density of states, per eV and atom and averaged over about 0.1 eV, is highest (1.90) at −0.35 eV. Within 1.5 eV of the Fermi level it is lowest (0.24) at +1.10 eV.", "The remaining notes are on the crystal's structure and ground state.", "DFT often gives a metal weak moments that the real one lacks, so this one's may not be real.", "Spin–orbit coupling takes the ground state's largest spin moment from 0.41 to 0.21 μB."]}, "run_times": {"this_property": ["Our DFT code, r²SCAN single point with density of states (10 atoms, 700 k-points, 3,888-point k-mesh for the density of states, spin-polarised): 3.1 min on 16 vCPUs (AMD EPYC)."]}}